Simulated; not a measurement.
{"formula": "Zn4Se3S", "space_group": "P-43m", "property": "point defect", "of": {"defect": "Se on Zn's site"}, "method": {"name": "r²SCAN supercell at one k-point, searched from several starting structures in PBEsol, corrected for its size, and set against HSE06's band edges, with the energies of the states that are stable or nearly so from a larger supercell of 96 atoms", "program": "VASP 6.6.1, with our DFT code for the band edges and the permittivity, and pydefect 0.10.1 for the correction", "known_error": "This sort of defect wasn't checked systematically, but donors' levels deeper than 0.1 eV were 0.4 eV from measured ones on average, and anion vacancies' 0.6 eV; formation energies were 0.5 eV off for Schottky and Frenkel pairs, nearly all in halides, and a like calculation of neutral oxygen vacancies was 0.8 eV off; those tests had no larger supercell."}, "notes": ["The remaining notes are on the crystal's structure and ground state.", "The gap in r²SCAN is typically 20 to 30% too narrow, by our tests."], "caution": "Some of these results are doubtful; see the notes after them.", "values": {"host_band_gap_eV": 2.58, "stable_charges": [2, 1, 0, -2], "further_charges_may_be_stable": true, "transition_levels": [{"charges": "+2/+1", "above_valence_band_eV": 0.21, "below_conduction_band_eV": 2.37}, {"charges": "+1/0", "above_valence_band_eV": 0.59, "below_conduction_band_eV": 1.99}, {"charges": "0/-2", "above_valence_band_eV": 1.94, "below_conduction_band_eV": 0.64}], "formation_energy_with_fermi_level_at_valence_band_top_eV": {"+2": 1.0, "+1": 1.21, "0": 1.8, "-1": 3.79, "-2": 5.68}, "formation_energy_with_fermi_level_in_mid_gap_eV": 1.8, "growth_for_these_energies": {"favours_the_defect": "most", "chemical_potentials_from_elements_at_0_K_eV": {"Se": 0.0, "Zn": -1.7}, "in_equilibrium_with": ["the phases into which the crystal would decompose, in its place", "elemental Se", "solid ZnS from the Materials Project"]}, "opposite_growth": {"chemical_potentials_from_elements_at_0_K_eV": {"Se": -1.7, "Zn": 0.0}, "in_equilibrium_with": ["the phases into which the crystal would decompose, in its place", "elemental Zn", "solid ZnS from the Materials Project"], "adds_to_formation_energy_eV": 3.4}, "unpaired_electrons": {"+2": 0, "+1": 1, "0": 0, "-2": 0}, "capture_of_a_carrier": {"charge_before": -2, "captures": "hole", "zero_phonon_line_eV": 1.89, "relaxation_energy_eV": 0.6, "mean_phonon_energy_meV": 16, "huang_rhys_factor": 38.5, "classical_barrier_to_nonradiative_capture_eV": 0.69, "emission_peak_if_radiative_eV": 1.29, "emission_width_at_300_K_eV": 0.42}}, "structure": {"cell": {"a": 5.597}, "sites": [["Zn", "4e", 0.2436, 0.2436, 0.2436], ["Se", "3c", 0, 0.5, 0.5], ["S", "1a", 0, 0, 0]], "relaxed_in": "r²SCAN", "starting_structure": "an ordered model of a disordered alloy, made by putting other elements into a structure from the Materials Project or the Crystallography Open Database and relaxing it with the learned potential PET-OMat"}, "ground_state": {"method": "r²SCAN", "program": "our DFT code", "energy_above_hull_meV_per_atom": 7, "magnetic_order": "none"}, "notes_on_the_results": {"notes": ["Charges from +4 to −2 were calculated, in a supercell of 48 atoms whose images lie 9.7 Å apart. There, at one mean-value k-point, away from Γ, VASP relaxed 25 defect structures with PBEsol, and then, with r²SCAN, the best at each charge that the defect held. A relaxation stops, often at its first step in the second functional, once it is predicted to gain under 4 meV more in the first or 8 meV in the second, and that gain is counted. One that runs out of steps may have up to 50 meV left. The size correction (after Kumagai and Oba) uses a static permittivity of 9.3.", "Aligned by the mean electrostatic potential, HSE06's valence-band top lies 0.36 eV below r²SCAN's, and its conduction-band bottom 0.21 eV above r²SCAN's, whose gap is 2.01 eV with the supercell's settings. Unless it is said below, a deep level stays put while those edges move, so its depth changes by that edge's shift.", "With r²SCAN, VASP also relaxed the states that are stable or nearly so in a larger supercell, of 96 atoms whose images lie 13.7 Å apart, and corrected them likewise. That changed their energies by −0.01 eV at +2, −0.03 eV at +1, −0.03 eV at 0, +0.03 eV at −1 and −0.01 eV at −2. The results include those changes, while the structures, the relaxation that follows a capture and any other state's energy are the first cell's. Counting from the valence-band top, the first cell alone gave (+2/+1) at 0.23 eV; (+1/0) at 0.59 eV; (0/−1) at 1.92 eV; (−1/−2) at 1.93 eV.", "The level (0/−2) takes more than one electron at once, but there the charge −1 lies 0.05 eV higher, so near that a negative U isn't shown.", "At a charge of +2, it has 3 Se at 2.52 Å and 1 S at 2.66 Å, where Zn had 1 S at 2.36 Å and 3 Se at 2.45 Å. At a charge of +1, with one unpaired electron and 63% of the atoms' spin on one Se and one S, it has 3 Se at 2.52 to 2.57 Å and 1 S at 3.04 Å, where Zn had 1 S at 2.36 Å and 3 Se at 2.45 Å, and lies 0.5 Å off the site. At a charge of 0, it has 3 Se at 2.53 to 2.58 Å, where Zn had 1 S at 2.36 Å and 3 Se at 2.45 Å, and lies 0.9 Å off the site. At a charge of −2, it has 1 S at 2.32 Å, 2 Zn at 2.48 to 2.72 Å and 1 Se at 2.85 Å, where Zn had 1 S at 2.36 Å and 3 Se at 2.45 Å, and lies 1.5 Å off the site, and one S atom has moved 1.2 Å away from the defect's site.", "These energies put the crystal 7 meV per atom above its competing phases of other formulas, which is within the functional's error, so it is taken as level with them, which narrows the chemical potentials' range or fixes them.", "At a charge of −2 the defect can capture a hole from the valence-band top, which frees 1.89 eV. The atoms then move, by 6.7 amu^½ Å in mass-weighted distance, and give 0.60 eV to phonons, so the emission peaks at 1.29 eV. Of that relaxation, 0.09 eV is the correction for the cell's size, mostly for the ions' polarisation beyond it. The motion and its forces are only those within the cell. By the forces that set off that motion, the phonons' mean energy is 16 meV, and so the Huang–Rhys factor is 38. That makes the band 0.23 eV wide at half its height in the cold, and 0.42 eV at 300 K. The two states' parabolas cross 0.69 eV up, which is the classical barrier to capture without light. Any error in HSE06's gap passes into these energies. This capture is at the level (−1/−2), 1.89 eV above the valence-band top and 0.69 eV below the conduction-band bottom. That isn't among the levels above, since the state at a charge of −1 misses being stable by 0.05 eV where it comes nearest. In that state, with one unpaired electron and 54% of the atoms' spin on one Se, it has 1 S at 2.32 Å, 1 Zn at 2.74 Å and 2 Se at 2.76 to 2.94 Å, where Zn had 1 S at 2.36 Å and 3 Se at 2.45 Å, and lies 1.1 Å off the site, and one S atom has moved 0.8 Å away from the defect's site. Stiff modes rule the phonons' mean energy, so the Huang–Rhys factor is a lower bound. In our tests in GaN, this method's emission peaks were 0.15 to 0.9 eV too low.", "That near the valence-band top, and at so high a charge, (+2/+1) may not lie in the gap at all, given the error of the correction for the cell's size.", "The level (+2/+1) lies inside r²SCAN's own valence band, and would leave the gap if it moved with that edge to HSE06's. Only the nearest neighbours are listed, so longer bonds may be left out. HSE06 often makes so wide a gap too narrow, by a few tenths of an eV or, in the widest, by over 2 eV, so levels may lie further from one edge or both than is given, and one just inside the true gap may be missed. The edges' error also passes into the formation energies of charged states, and of those with a shallow or localised carrier."]}, "run_times": {"this_property": ["Our DFT code, r²SCAN single point (8 atoms, 54 k-points): 5 s on 4 vCPUs (AMD EPYC).", "Our DFT code, HSE06 single point (8 atoms, 54 k-points): 9 s on 16 vCPUs (AMD EPYC).", "Our DFT code, r²SCAN single point with band energies (8 atoms, 108 k-points, bands at 4 k-points): 7 s on 4 vCPUs (AMD EPYC).", "Our DFT code, r²SCAN DFPT Γ-point phonons, permittivity and Born charges with their ground state (8 atoms, 5×5×5 k-mesh, 5×5×5 k-mesh for the density and further k-points of its own for the field's response): 20 s on 16 vCPUs (AMD EPYC).", "pydefect, finite-size charge corrections, 29 runs: 2 to 4 s each on 4 vCPUs (AMD EPYC), summing to 67 s.", "Its runs, timed or not, include those on the perfect crystal, and any on an element, but not those behind its hull of competing phases."]}}